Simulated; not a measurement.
{"series": "Monolayers with Pt on the site of an anion", "what_changes": "the host", "about": "These values are gathered from the members' own records, and the series may have further members that aren't given here. A pair of members is compared in the methods that have both. The methods disagree on it if two put it in opposite orders, each by more than any stated margin, and it's otherwise too close to tell if one is within that margin. Signs are counted likewise. A percentage is null where the mean size is within the margin. Agreement between methods doesn't show that they're right.", "quantities": [{"quantity": "the neutral defect's formation energy, with every element from its own phase, in eV", "methods_and_checks": ["Plane-wave DFT, of single defects or pairs in free-standing monolayers, in cells of 72 to 252 sites at Γ, with no spin–orbit coupling. Each charge's lowest shape and spin was searched for, and charged cells are corrected to a lone defect. HSE06, r²SCAN+rVV10 and rev-vdW-DF2 are relaxed on their own lattices. The screened hybrid, whose exact exchange follows the sheet's screening, is a single point on HSE06's structure. X_Y is X on a site of Y, v a vacancy, ad an adatom and i an interstitial. The levels missed their lab check, by about 15% of the gap against 12 that were measured on substrates, and ordered those no better than chance. HSE06's type of doping was right in 24 of 26 cases. No formation energy was checked against a measurement."], "members": [{"member": "Pt_S in MoS₂", "note": "Its reservoir is a metal that HSE06 suits poorly.", "HSE06": 2.9, "r²SCAN+rVV10": 3.28, "rev-vdW-DF2": 3.06}, {"member": "Pt_Se in WSe₂", "note": "Its reservoir is a metal that HSE06 suits poorly.", "HSE06": 2.63, "r²SCAN+rVV10": 2.92, "rev-vdW-DF2": 2.63}, {"member": "Pt_Se in MoSe₂", "note": "Its reservoir is a metal that HSE06 suits poorly.", "HSE06": 2.71, "r²SCAN+rVV10": 3.01, "rev-vdW-DF2": 2.72}, {"member": "Pt_Te in MoTe₂", "note": "Its reservoir is a metal that HSE06 suits poorly.", "HSE06": 2.2, "r²SCAN+rVV10": 2.42, "rev-vdW-DF2": 2.14}, {"member": "Pt_N in h-BN", "note": "Its reservoir is a metal that HSE06 suits poorly. The defect bends or strains the whole cell, so its energies depend on the cell's size, and a substrate would change them.", "HSE06": 6.23, "r²SCAN+rVV10": 6.63, "rev-vdW-DF2": 6.35}, {"member": "Pt_Se in InSe", "note": "Its reservoir is a metal that HSE06 suits poorly.", "HSE06": 2.11, "r²SCAN+rVV10": 2.44, "rev-vdW-DF2": 2.1}, {"member": "Pt_S in HfS₂", "note": "Its reservoir is a metal that HSE06 suits poorly.", "HSE06": 2.23, "r²SCAN+rVV10": 2.54, "rev-vdW-DF2": 2.2}, {"member": "Pt_S in ZrS₂", "note": "Its reservoir is a metal that HSE06 suits poorly.", "HSE06": 2.27, "r²SCAN+rVV10": 2.61, "rev-vdW-DF2": 2.26}, {"member": "Pt_Se in HfSe₂", "note": "Its reservoir is a metal that HSE06 suits poorly. The defect overlaps its images, so this value depends on the cell's size. In r²SCAN+rVV10 it moves by +0.15 eV from Γ to the zone's boundary.", "HSE06": 1.79, "r²SCAN+rVV10": 2.03, "rev-vdW-DF2": 1.62}, {"member": "Pt_Se in ZrSe₂", "note": "Its reservoir is a metal that HSE06 suits poorly. The defect overlaps its images, so this value depends on the cell's size. In r²SCAN+rVV10 it moves by +0.14 eV from Γ to the zone's boundary.", "HSE06": 1.88, "r²SCAN+rVV10": 2.16, "rev-vdW-DF2": 1.74}, {"member": "Pt_Se in PtSe₂", "note": "Its reservoir is a metal that HSE06 suits poorly. The defect overlaps its images, so this value depends on the cell's size. In r²SCAN+rVV10 it moves by +0.22 eV from Γ to the zone's boundary.", "HSE06": 1.72, "r²SCAN+rVV10": 2.0, "rev-vdW-DF2": 1.82}, {"member": "Pt_S in PtS₂", "note": "Its reservoir is a metal that HSE06 suits poorly. The defect overlaps its images, so this value depends on the cell's size. In r²SCAN+rVV10 it moves by +0.13 eV from Γ to the zone's boundary.", "HSE06": 1.78, "r²SCAN+rVV10": 2.13, "rev-vdW-DF2": 2.0}, {"member": "Pt_S in SnS₂", "note": "Its reservoir is a metal that HSE06 suits poorly.", "HSE06": 1.56, "r²SCAN+rVV10": 1.93, "rev-vdW-DF2": 1.68}, {"member": "Pt_Se in SnSe₂", "note": "Its reservoir is a metal that HSE06 suits poorly. At the charge 0, r²SCAN+rVV10 has another shape or spin than HSE06, and rev-vdW-DF2 starts from that.", "HSE06": 1.26, "r²SCAN+rVV10": 1.63, "rev-vdW-DF2": 1.35}, {"member": "Pt_Se in PdSe₂", "note": "Its reservoir is a metal that HSE06 suits poorly. At the charge 0, r²SCAN+rVV10 has another shape or spin than HSE06, and rev-vdW-DF2 starts from that.", "HSE06": 2.23, "r²SCAN+rVV10": 2.45, "rev-vdW-DF2": 2.23}, {"member": "Pt_Se in GaSe", "note": "Its reservoir is a metal that HSE06 suits poorly. At the charge 0 the same atoms were 0.7 eV lower as another defect, in HSE06, which isn't counted.", "HSE06": 1.81, "r²SCAN+rVV10": 2.08, "rev-vdW-DF2": 1.77}, {"member": "Pt_S in GaS", "note": "Its reservoir is a metal that HSE06 suits poorly. At the charge 0 the same atoms were 0.8 eV lower as another defect, in HSE06, which isn't counted.", "HSE06": 2.01, "r²SCAN+rVV10": 2.38, "rev-vdW-DF2": 2.09}], "agreement": {"margin": 0.1, "all methods": {"on_each_member's_sign": {"agree": 17, "disagree": 0}, "on_each_pair's_order": {"agree": 107, "disagree": 0, "too_close_to_tell": 29}}, "r²SCAN+rVV10 against HSE06": {"on_each_member's_sign": {"agree": 17, "disagree": 0}, "on_each_pair's_order": {"agree": 112, "disagree": 0, "too_close_to_tell": 24}, "mean_difference": 0.313, "mean_absolute_difference_as_percent_of_the_mean_size": 13.5, "mean_absolute_difference_in_changes_between_members_as_percent_of_their_mean_size": 7.2}, "rev-vdW-DF2 against HSE06": {"on_each_member's_sign": {"agree": 17, "disagree": 0}, "on_each_pair's_order": {"agree": 110, "disagree": 0, "too_close_to_tell": 26}, "mean_difference": 0.0259, "mean_absolute_difference_as_percent_of_the_mean_size": 3.5, "mean_absolute_difference_in_changes_between_members_as_percent_of_their_mean_size": 12.8}}}, {"quantity": "the (+1/0) level, in eV above the middle of each method's own gap", "methods_and_checks": ["Plane-wave DFT, of single defects or pairs in free-standing monolayers, in cells of 72 to 252 sites at Γ, with no spin–orbit coupling. Each charge's lowest shape and spin was searched for, and charged cells are corrected to a lone defect. HSE06, r²SCAN+rVV10 and rev-vdW-DF2 are relaxed on their own lattices. The screened hybrid, whose exact exchange follows the sheet's screening, is a single point on HSE06's structure. X_Y is X on a site of Y, v a vacancy, ad an adatom and i an interstitial. The levels missed their lab check, by about 15% of the gap against 12 that were measured on substrates, and ordered those no better than chance. HSE06's type of doping was right in 24 of 26 cases. No formation energy was checked against a measurement."], "members": [{"member": "Pt_S in MoS₂", "note": "HSE06's gap is 2.22 eV.", "HSE06": -1.37, "screened hybrid": -1.3}, {"member": "Pt_Se in WSe₂", "note": "No such level was found in or near the gap."}, {"member": "Pt_Se in MoSe₂", "note": "HSE06's gap is 1.98 eV. The defect overlaps its images, so this value depends on the cell's size.", "HSE06": -1.2, "screened hybrid": -1.13}, {"member": "Pt_Te in MoTe₂", "note": "HSE06's gap is 1.57 eV.", "HSE06": -0.86, "screened hybrid": -0.78, "r²SCAN+rVV10": -0.75, "rev-vdW-DF2": -0.75}, {"member": "Pt_N in h-BN", "note": "HSE06's gap is 5.67 eV.", "HSE06": -0.76, "screened hybrid": -0.64, "r²SCAN+rVV10": -1.11, "rev-vdW-DF2": -0.86}, {"member": "Pt_Se in InSe", "note": "No such level was found in or near the gap."}, {"member": "Pt_S in HfS₂", "note": "No such level was found in or near the gap, though a (+2/0) level was."}, {"member": "Pt_S in ZrS₂", "note": "HSE06's gap is 2.05 eV. In HSE06 and the screened hybrid the perfect sheet's own level for trapped holes is deeper than this one or within 0.2 eV of it, so in this step the defect holds them little better, if at all. At the charge +1 the carrier is lower when spread over the cell in r²SCAN+rVV10, where a higher state that holds it is counted. In HSE06 the charge +1 is never the lowest (negative U).", "HSE06": -1.0, "screened hybrid": -1.1, "r²SCAN+rVV10": -1.12}, {"member": "Pt_Se in HfSe₂", "note": "No such level was found in or near the gap."}, {"member": "Pt_Se in ZrSe₂", "note": "No such level was found in or near the gap."}, {"member": "Pt_Se in PtSe₂", "note": "No such level was found in or near the gap."}, {"member": "Pt_S in PtS₂", "note": "HSE06's gap is 2.69 eV.", "HSE06": -1.5, "screened hybrid": -1.47}, {"member": "Pt_S in SnS₂", "note": "HSE06's gap is 2.52 eV. At the charge +1, r²SCAN+rVV10 has another shape or spin than HSE06, and rev-vdW-DF2 starts from that. In HSE06 the charge +1 is never the lowest (negative U).", "HSE06": -0.81, "screened hybrid": -0.94, "r²SCAN+rVV10": -0.97, "rev-vdW-DF2": -0.75}, {"member": "Pt_Se in SnSe₂", "note": "HSE06's gap is 1.52 eV. A carrier spreads over the cell at one of the two charges, so this value depends on the cell's size. In r²SCAN+rVV10 it moves by -0.14 eV from Γ to the zone's boundary. At the charge 0, r²SCAN+rVV10 has another shape or spin than HSE06, and rev-vdW-DF2 starts from that. In HSE06 the charge +1 is never the lowest (negative U).", "HSE06": -0.34, "screened hybrid": -0.57, "r²SCAN+rVV10": -0.6, "rev-vdW-DF2": 0.24}, {"member": "Pt_Se in PdSe₂", "note": "No such level was found in or near the gap."}, {"member": "Pt_Se in GaSe", "note": "HSE06's gap is 2.85 eV. In HSE06 and the screened hybrid the perfect sheet's own level for trapped holes is deeper than this one or within 0.2 eV of it, so in this step the defect holds them little better, if at all. At the charge 0 the same atoms were 0.7 eV lower as another defect, in HSE06, which isn't counted.", "HSE06": -1.67, "screened hybrid": -1.67}, {"member": "Pt_S in GaS", "note": "HSE06's gap is 3.24 eV. In HSE06 and the screened hybrid the perfect sheet's own level for trapped holes is deeper than this one or within 0.2 eV of it, so in this step the defect holds them little better, if at all. At the charge 0 the same atoms were 0.8 eV lower as another defect, in HSE06, which isn't counted.", "HSE06": -1.85, "screened hybrid": -1.87, "r²SCAN+rVV10": -1.71, "rev-vdW-DF2": -1.53}], "agreement": {"margin": 0.1, "all methods": {"on_each_member's_sign": {"agree": 9, "disagree": 1}, "on_each_pair's_order": {"agree": 39, "disagree": 2, "too_close_to_tell": 4}}, "screened hybrid against HSE06": {"on_each_member's_sign": {"agree": 10, "disagree": 0}, "on_each_pair's_order": {"agree": 40, "disagree": 0, "too_close_to_tell": 5}, "mean_difference": -0.011, "mean_absolute_difference_as_percent_of_the_mean_size": 7.5, "mean_absolute_difference_in_changes_between_members_as_percent_of_their_mean_size": 23.0}, "r²SCAN+rVV10 against HSE06": {"on_each_member's_sign": {"agree": 6, "disagree": 0}, "on_each_pair's_order": {"agree": 11, "disagree": 0, "too_close_to_tell": 4}, "mean_difference": -0.107, "mean_absolute_difference_as_percent_of_the_mean_size": 20.3, "mean_absolute_difference_in_changes_between_members_as_percent_of_their_mean_size": 43.3}, "rev-vdW-DF2 against HSE06": {"on_each_member's_sign": {"agree": 4, "disagree": 1}, "on_each_pair's_order": {"agree": 7, "disagree": 0, "too_close_to_tell": 3}, "mean_difference": 0.194, "mean_absolute_difference_as_percent_of_the_mean_size": 25.3, "mean_absolute_difference_in_changes_between_members_as_percent_of_their_mean_size": 51.9}}}, {"quantity": "the (0/-1) level, in eV above the middle of each method's own gap", "methods_and_checks": ["Plane-wave DFT, of single defects or pairs in free-standing monolayers, in cells of 72 to 252 sites at Γ, with no spin–orbit coupling. Each charge's lowest shape and spin was searched for, and charged cells are corrected to a lone defect. HSE06, r²SCAN+rVV10 and rev-vdW-DF2 are relaxed on their own lattices. The screened hybrid, whose exact exchange follows the sheet's screening, is a single point on HSE06's structure. X_Y is X on a site of Y, v a vacancy, ad an adatom and i an interstitial. The levels missed their lab check, by about 15% of the gap against 12 that were measured on substrates, and ordered those no better than chance. HSE06's type of doping was right in 24 of 26 cases. No formation energy was checked against a measurement."], "members": [{"member": "Pt_S in MoS₂", "note": "HSE06's gap is 2.22 eV.", "HSE06": 1.12, "screened hybrid": 1.13, "r²SCAN+rVV10": 1.05, "rev-vdW-DF2": 1.04}, {"member": "Pt_Se in WSe₂", "note": "HSE06's gap is 2.08 eV.", "HSE06": 0.98, "screened hybrid": 0.97, "r²SCAN+rVV10": 0.94, "rev-vdW-DF2": 0.91}, {"member": "Pt_Se in MoSe₂", "note": "HSE06's gap is 1.98 eV.", "HSE06": 0.85, "screened hybrid": 0.88, "r²SCAN+rVV10": 0.85, "rev-vdW-DF2": 0.84}, {"member": "Pt_Te in MoTe₂", "note": "HSE06's gap is 1.57 eV.", "HSE06": 0.44, "screened hybrid": 0.51, "r²SCAN+rVV10": 0.49, "rev-vdW-DF2": 0.57}, {"member": "Pt_N in h-BN", "note": "HSE06's gap is 5.67 eV.", "HSE06": 2.19, "screened hybrid": 2.55, "r²SCAN+rVV10": 1.95, "rev-vdW-DF2": 1.84}, {"member": "Pt_Se in InSe", "note": "HSE06's gap is 2.27 eV.", "HSE06": 1.43, "screened hybrid": 1.42, "r²SCAN+rVV10": 1.39}, {"member": "Pt_S in HfS₂", "note": "No such level was found in or near the gap."}, {"member": "Pt_S in ZrS₂", "note": "No such level was found in or near the gap."}, {"member": "Pt_Se in HfSe₂", "note": "No such level was found in or near the gap."}, {"member": "Pt_Se in ZrSe₂", "note": "No such level was found in or near the gap."}, {"member": "Pt_Se in PtSe₂", "note": "HSE06's gap is 1.98 eV.", "HSE06": 1.21, "screened hybrid": 1.24}, {"member": "Pt_S in PtS₂", "note": "HSE06's gap is 2.69 eV. In HSE06 and the screened hybrid the perfect sheet's own level for trapped electrons is deeper than this one or within 0.2 eV of it, so in this step the defect holds them little better, if at all.", "HSE06": 1.44, "screened hybrid": 1.42, "r²SCAN+rVV10": 1.38}, {"member": "Pt_S in SnS₂", "note": "HSE06's gap is 2.52 eV.", "HSE06": 1.58, "screened hybrid": 1.7}, {"member": "Pt_Se in SnSe₂", "note": "No such level was found in or near the gap."}, {"member": "Pt_Se in PdSe₂", "note": "HSE06's gap is 2.21 eV. At the charge 0, r²SCAN+rVV10 has another shape or spin than HSE06, and rev-vdW-DF2 starts from that.", "HSE06": 0.9, "screened hybrid": 0.87, "r²SCAN+rVV10": 0.79, "rev-vdW-DF2": 0.76}, {"member": "Pt_Se in GaSe", "note": "HSE06's gap is 2.85 eV. At the charge 0 the same atoms were 0.7 eV lower as another defect, in HSE06, which isn't counted.", "HSE06": 1.32, "screened hybrid": 1.28, "r²SCAN+rVV10": 1.25, "rev-vdW-DF2": 1.34}, {"member": "Pt_S in GaS", "note": "HSE06's gap is 3.24 eV. At the charge 0 the same atoms were 0.8 eV lower as another defect, in HSE06, which isn't counted.", "HSE06": 1.55, "screened hybrid": 1.54, "r²SCAN+rVV10": 1.5, "rev-vdW-DF2": 1.42}], "agreement": {"margin": 0.1, "all methods": {"on_each_member's_sign": {"agree": 12, "disagree": 0}, "on_each_pair's_order": {"agree": 58, "disagree": 0, "too_close_to_tell": 8}}, "screened hybrid against HSE06": {"on_each_member's_sign": {"agree": 12, "disagree": 0}, "on_each_pair's_order": {"agree": 59, "disagree": 0, "too_close_to_tell": 7}, "mean_difference": 0.0417, "mean_absolute_difference_as_percent_of_the_mean_size": 4.9, "mean_absolute_difference_in_changes_between_members_as_percent_of_their_mean_size": 19.9}, "r²SCAN+rVV10 against HSE06": {"on_each_member's_sign": {"agree": 10, "disagree": 0}, "on_each_pair's_order": {"agree": 41, "disagree": 0, "too_close_to_tell": 4}, "mean_difference": -0.063, "mean_absolute_difference_as_percent_of_the_mean_size": 6.0, "mean_absolute_difference_in_changes_between_members_as_percent_of_their_mean_size": 14.6}, "rev-vdW-DF2 against HSE06": {"on_each_member's_sign": {"agree": 8, "disagree": 0}, "on_each_pair's_order": {"agree": 24, "disagree": 0, "too_close_to_tell": 4}, "mean_difference": -0.0788, "mean_absolute_difference_as_percent_of_the_mean_size": 9.9, "mean_absolute_difference_in_changes_between_members_as_percent_of_their_mean_size": 26.4}}}]}